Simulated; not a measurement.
{"material": "amorphous SiO₂/largely crystalline HfO₂ with an oxide layer of 75% Lu and 25% La", "family": "dipole layers between amorphous silica and largely crystalline hafnia", "design": {"dopant": "La", "codopant": "Lu", "share": 75}, "added_cations_1e14_per_cm2": {"La": 1.81, "Lu": 5.44}, "method": "Learned potentials made this structure. NEP89 quenched the two films, and PET-MAD relaxed them, and then, with every mass set to 25 u, melted the middle of the stack at 5000 K, held it at 3200 K for 4.5 ps, cooled it to 1400 K in 9 ps and then to 100 K, and relaxed it. r²SCAN at 500 eV (PAW, Γ point, dipole correction) then relaxed it for up to 12 steps, towards 0.12 eV/Å. Atoms tagged 0 stayed where the potentials put them, and those tagged 2 moved as one body. The undoped stacks' and crystalline oxides' values were calculated beforehand in the DFT code, with the same PAW files. A threshold shift is the vacuum step of a blank, which is the same stack with a layer of HfO₂, less this stack's.", "check_against_measurements": "This method missed its check: for six elements, differences between mean shifts were 0.32 V off, where 0.25 was allowed and predicting no change gives 0.44. That supports a large change's direction, and not its size. The other quantities are unchecked. No measured shift was compared for Lu.", "limits": "There is no silicon channel, gate metal or fixed charge, and the layer was put at the interface by hand. The potentials have no explicit long-range electrostatics. PET-MAD's energies favour large dipoles more than r²SCAN's do, so it probably exaggerates differences between layers. The slab's free faces can set its gap. The melt's height is fixed by an assumed volume for each oxide, which the added thickness mostly repeats.", "note": "This is one small glass. Its step scatters from glass to glass by 0.6 to 1.2 V, depending on the layer, so only the mean of many is a prediction. A state's shares are as the DFT code divides it among the atoms, and another division would give other shares.", "zero_of_the_shifts": "The blank only adds HfO₂ to HfO₂, which should shift nothing, yet its vacuum step lies 0.26 ± 0.05 V from that of the stack with no layer, for an unknown cause. So the zero of these shifts is unsure by about that much, and those from the blank were mostly more negative than the measured ones.", "threshold_shift_of_all_cells_V": {"mean": -0.294, "standard_error": 0.073, "cells": 128, "mean_from_the_stack_with_no_layer": -0.029}, "r2SCAN": {"vacuum_step_hafnia_less_silica_eV": -1.381, "slab_gap_eV": 3.934, "highest_filled_state_shares": {"O": 0.94, "Si": 0.03, "Hf": 0.0, "La": 0.02, "Lu": 0.0}, "lowest_empty_state_shares": {"O": 0.54, "Si": 0.05, "Hf": 0.18, "La": 0.06, "Lu": 0.18}, "threshold_shift_V": -0.477, "largest_force_left_eV_per_angstrom": 0.356, "dopants": {"La": {"effective_coordination_number": 5.44, "oxygen_bond_angstrom": 2.433, "share_of_its_oxygens_on_Si": 0.5, "share_of_its_oxygens_on_Hf": 0.58}, "Lu": {"effective_coordination_number": 5.54, "oxygen_bond_angstrom": 2.223, "share_of_its_oxygens_on_Si": 0.35, "share_of_its_oxygens_on_Hf": 0.74}}, "Si_O_Si_bridges": 41, "oxygens_on_one_Si": 14, "O_O_bonds": 0}, "structure_from_the_learned_potentials": {"cell_angstrom": [10.5, 10.5, 29.0], "elements": "O O Si O Si O O O O O Si Si O O O O O O O Si O O Si O O O O O Si O O O O Si O Si O Si O O Si O O O Si O O O Si O Si Si Si Si Si O O O O O O O O O Si Si Si Si O Si O Si Hf O O O Hf Hf O O O O O O Hf Hf O O O O O O O O O O O O O O O Hf Hf O O Hf Hf O O Hf Hf O O O Hf O O Hf Hf Hf O Hf O O O O O Hf O O Hf Hf O Hf O O O O Hf Hf O O Hf Hf O O La O O Lu Lu O Lu O O O Lu La Lu O O O Lu O", "tags": "00010011011110000011101100110101000001010110010010111111110011111000000011221221212122212111122122222211211112222122112211212112221121111212111211111111111111111111", "positions_angstrom": [[3.497, 2.172, 6.19], [4.709, 10.22, 8.517], [0.591, 2.062, 8.552], [7.472, 2.592, 9.192], [2.102, 1.363, 6.2], [1.678, 7.81, 5.092], [0.758, 2.008, 10.151], [4.465, 5.41, 12.188], [9.574, 1.588, 8.208], [8.56, 0.601, 10.482], [6.877, 3.988, 9.67], [8.98, 5.583, 11.521], [5.564, 3.824, 10.61], [1.025, 2.388, 5.535], [9.637, 4.157, 6.283], [4.038, 8.484, 5.744], [7.383, 0.137, 8.159], [5.687, 0.768, 6.35], [6.345, 8.868, 11.72], [5.342, 4.069, 12.297], [9.984, 6.237, 10.414], [10.448, 8.305, 8.825], [4.567, 1.033, 9.47], [7.97, 4.738, 10.608], [1.365, 6.654, 7.473], [8.922, 6.267, 7.904], [8.116, 7.939, 9.964], [2.186, 7.65, 9.8], [2.509, 8.99, 5.85], [8.886, 9.372, 12.259], [2.26, 10.498, 5.325], [3.238, 1.506, 10.227], [4.19, 7.248, 8.121], [8.236, 1.189, 9.027], [9.948, 6.637, 5.558], [6.011, 10.142, 7.492], [7.526, 5.428, 5.863], [7.881, 8.295, 11.541], [5.747, 3.474, 6.265], [5.559, 5.003, 15.949], [4.978, 2.168, 6.805], [8.258, 6.879, 12.336], [9.709, 4.861, 12.789], [4.911, 2.234, 8.448], [9.001, 5.64, 6.412], [6.974, 4.678, 17.973], [5.216, 6.1, 6.225], [1.629, 1.094, 7.749], [2.091, 2.357, 11.01], [0.963, 3.523, 7.912], [6.99, 4.404, 16.307], [9.362, 7.172, 9.197], [5.835, 10.416, 11.985], [3.615, 1.415, 13.231], [3.158, 2.352, 15.926], [6.764, 3.96, 13.043], [4.479, 2.73, 12.883], [2.115, 3.93, 11.315], [6.573, 4.87, 8.318], [2.074, 9.091, 7.403], [7.058, 0.645, 12.759], [5.665, 0.741, 10.615], [9.404, 1.622, 12.837], [4.426, 0.053, 12.794], [8.589, 0.502, 12.102], [6.244, 4.941, 6.711], [4.938, 7.596, 6.753], [1.471, 7.997, 8.398], [6.199, 8.6, 7.025], [1.042, 6.544, 5.874], [1.518, 5.007, 5.59], [0.704, 3.779, 6.31], [9.72, 9.117, 19.861], [4.676, 8.651, 15.935], [6.385, 6.48, 22.092], [9.885, 3.956, 21.902], [8.208, 1.585, 17.692], [8.135, 5.364, 22.384], [8.131, 9.243, 23.838], [8.18, 5.062, 20.223], [6.385, 3.955, 21.901], [6.46, 2.127, 18.407], [2.885, 6.479, 22.094], [8.134, 7.799, 19.974], [4.634, 5.365, 22.384], [1.133, 0.117, 22.37], [8.138, 6.804, 23.905], [8.273, 5.17, 15.592], [9.884, 1.236, 22.084], [0.721, 5.486, 15.12], [4.567, 7.861, 19.636], [8.229, 8.05, 15.638], [6.607, 7.594, 17.862], [4.632, 9.244, 23.842], [4.635, 6.804, 23.908], [2.506, 7.816, 17.818], [6.382, 9.207, 21.889], [4.633, 3.99, 23.854], [9.885, 6.482, 22.082], [4.632, 1.548, 23.899], [9.885, 9.21, 21.887], [6.385, 7.954, 23.475], [9.766, 9.261, 16.472], [0.905, 10.464, 16.54], [2.885, 9.205, 21.888], [4.754, 1.08, 18.531], [9.936, 3.738, 19.744], [1.084, 5.224, 20.254], [8.036, 10.257, 20.306], [1.134, 5.364, 22.383], [9.885, 7.952, 23.47], [1.135, 3.991, 23.855], [1.134, 1.548, 23.901], [3.213, 1.118, 14.8], [2.885, 7.953, 23.475], [2.884, 1.231, 22.083], [1.135, 2.595, 19.697], [0.996, 1.018, 18.36], [9.885, 2.698, 23.482], [6.384, 2.697, 23.481], [1.149, 7.899, 20.059], [1.095, 6.518, 18.624], [8.133, 3.99, 23.857], [9.961, 7.88, 18.027], [2.883, 3.955, 21.899], [4.84, 5.063, 19.961], [10.469, 3.049, 14.891], [4.633, 0.115, 22.369], [1.13, 6.803, 23.905], [6.384, 1.232, 22.086], [6.366, 8.891, 19.802], [6.446, 3.664, 19.772], [8.134, 1.548, 23.903], [2.91, 9.002, 19.738], [4.534, 2.535, 19.842], [8.377, 2.547, 19.709], [2.379, 5.065, 17.904], [1.133, 9.243, 23.841], [0.723, 3.956, 16.475], [8.134, 0.118, 22.369], [6.154, 10.082, 18.116], [4.641, 10.326, 20.253], [6.552, 8.978, 16.426], [2.884, 2.697, 23.479], [2.135, 1.679, 12.534], [8.059, 0.022, 16.314], [4.564, 6.243, 17.649], [4.462, 2.117, 16.797], [7.523, 2.835, 16.072], [2.898, 3.89, 19.758], [9.5, 6.621, 14.567], [0.486, 8.243, 15.272], [1.276, 4.034, 13.48], [10.118, 5.118, 18.065], [2.94, 10.467, 18.197], [9.645, 0.027, 18.332], [2.522, 9.151, 16.146], [3.606, 6.008, 10.0], [8.446, 3.124, 14.018], [1.087, 10.398, 20.131], [10.002, 2.575, 17.677], [1.981, 2.356, 17.081], [8.28, 6.352, 18.457], [2.638, 3.673, 15.145]]}, "structure_after_r2SCAN": {"cell_angstrom": [10.5, 10.5, 29.0], "elements": "O O Si O Si O O O O O Si Si O O O O O O O Si O O Si O O O O O Si O O O O Si O Si O Si O O Si O O O Si O O O Si O Si Si Si Si Si O O O O O O O O O Si Si Si Si O Si O Si Hf O O O Hf Hf O O O O O O Hf Hf O O O O O O O O O O O O O O O Hf Hf O O Hf Hf O O Hf Hf O O O Hf O O Hf Hf Hf O Hf O O O O O Hf O O Hf Hf O Hf O O O O Hf Hf O O Hf Hf O O La O O Lu Lu O Lu O O O Lu La Lu O O O Lu O", "tags": "00010011011110000011101100110101000001010110010010111111110011111000000011221221212122212111122122222211211112222122112211212112221121111212111211111111111111111111", "positions_angstrom": [[3.497, 2.172, 6.19], [4.709, 10.22, 8.517], [0.591, 2.062, 8.552], [7.46, 2.574, 9.181], [2.102, 1.363, 6.2], [1.678, 7.81, 5.092], [0.762, 2.072, 10.15], [4.723, 5.61, 12.106], [9.574, 1.588, 8.208], [8.564, 0.633, 10.518], [6.87, 3.975, 9.62], [8.93, 5.567, 11.426], [5.583, 3.85, 10.571], [1.025, 2.388, 5.535], [9.637, 4.157, 6.283], [4.038, 8.484, 5.744], [7.383, 0.137, 8.159], [5.687, 0.768, 6.35], [6.294, 8.9, 11.681], [5.542, 4.239, 12.222], [9.967, 6.306, 10.404], [10.448, 8.305, 8.825], [4.574, 1.034, 9.458], [7.952, 4.826, 10.426], [1.365, 6.654, 7.473], [8.922, 6.267, 7.904], [8.043, 7.951, 9.871], [2.175, 7.625, 9.799], [2.509, 8.99, 5.85], [8.885, 9.244, 12.193], [2.26, 10.498, 5.325], [3.236, 1.512, 10.178], [4.19, 7.248, 8.121], [8.236, 1.189, 9.027], [9.948, 6.637, 5.558], [6.011, 10.142, 7.492], [7.526, 5.428, 5.863], [7.788, 8.25, 11.443], [5.747, 3.474, 6.265], [5.834, 6.114, 15.3], [4.978, 2.168, 6.805], [8.194, 6.854, 12.244], [9.718, 4.652, 12.444], [4.911, 2.234, 8.448], [9.001, 5.64, 6.412], [6.97, 5.934, 17.499], [5.216, 6.1, 6.225], [1.629, 1.094, 7.749], [2.144, 2.471, 10.893], [0.963, 3.523, 7.912], [7.247, 5.627, 15.845], [9.347, 7.193, 9.168], [5.823, 10.465, 11.975], [3.704, 1.727, 13.091], [3.407, 3.246, 15.505], [6.98, 4.044, 12.909], [4.64, 2.958, 12.777], [2.27, 4.068, 11.018], [6.573, 4.87, 8.318], [2.074, 9.091, 7.403], [7.093, 0.578, 12.784], [5.686, 0.782, 10.602], [9.553, 1.331, 13.016], [4.425, 0.274, 12.784], [8.636, 0.41, 12.129], [6.244, 4.941, 6.711], [4.938, 7.596, 6.753], [1.471, 7.997, 8.398], [6.199, 8.6, 7.025], [1.042, 6.544, 5.874], [1.518, 5.007, 5.59], [0.704, 3.779, 6.31], [9.993, 10.179, 19.294], [4.966, 9.719, 15.489], [6.654, 7.612, 21.519], [10.154, 5.089, 21.329], [8.434, 2.688, 17.354], [8.403, 6.496, 21.811], [8.399, 10.376, 23.265], [8.444, 6.208, 19.641], [6.653, 5.087, 21.327], [6.676, 3.344, 17.912], [3.153, 7.611, 21.52], [8.405, 8.922, 19.395], [4.903, 6.497, 21.811], [1.402, 1.249, 21.797], [8.406, 7.937, 23.331], [8.488, 6.69, 15.58], [10.152, 2.368, 21.511], [0.781, 6.284, 14.465], [4.892, 9.009, 19.026], [8.482, 9.378, 15.04], [6.927, 8.853, 17.255], [4.9, 10.376, 23.268], [4.903, 7.936, 23.334], [2.811, 8.902, 17.317], [6.65, 10.34, 21.315], [4.901, 5.123, 23.28], [10.153, 7.614, 21.509], [4.901, 2.681, 23.325], [10.153, 10.343, 21.313], [6.654, 9.086, 22.901], [10.033, 10.495, 15.887], [1.193, 11.583, 16.066], [3.153, 10.337, 21.314], [5.028, 2.212, 18.009], [10.192, 4.863, 19.216], [1.343, 6.364, 19.675], [8.311, 11.41, 19.714], [1.402, 6.497, 21.81], [10.153, 9.084, 22.896], [1.404, 5.123, 23.282], [1.402, 2.68, 23.328], [3.339, 1.752, 14.685], [3.153, 9.086, 22.902], [3.152, 2.364, 21.509], [1.371, 3.701, 19.243], [1.254, 2.116, 17.899], [10.153, 3.83, 22.909], [6.652, 3.829, 22.907], [1.409, 9.015, 19.489], [1.345, 7.638, 18.042], [8.401, 5.122, 23.283], [10.23, 8.994, 17.434], [3.151, 5.087, 21.326], [5.027, 6.206, 19.492], [10.746, 3.705, 14.617], [4.901, 1.248, 21.795], [1.398, 7.936, 23.331], [6.652, 2.364, 21.513], [6.684, 10.047, 19.216], [6.631, 4.864, 19.248], [8.402, 2.681, 23.329], [3.204, 10.09, 19.18], [4.726, 3.658, 19.285], [8.61, 3.696, 19.218], [2.605, 6.174, 17.266], [1.401, 10.375, 23.267], [0.977, 4.957, 16.02], [8.402, 1.25, 21.796], [6.589, 11.355, 17.538], [4.952, 11.441, 19.676], [6.82, 10.238, 15.836], [3.152, 3.83, 22.905], [2.219, 1.908, 12.434], [8.393, 1.429, 15.62], [4.874, 7.428, 17.016], [4.831, 3.107, 16.173], [7.928, 4.123, 15.764], [3.118, 5.011, 19.168], [9.712, 7.778, 14.195], [0.751, 9.266, 14.848], [1.344, 4.662, 13.059], [10.403, 6.191, 17.504], [3.225, 11.557, 17.68], [9.876, 1.09, 17.774], [2.764, 10.218, 15.638], [3.734, 6.056, 9.985], [8.715, 3.158, 13.912], [1.355, 11.499, 19.596], [10.289, 3.635, 17.261], [2.371, 3.466, 16.772], [8.534, 7.461, 17.809], [2.832, 4.434, 14.595]]}, "run_times": ["melt and quench of 2 cells with the learned potential PET-MAD, 64 runs (164 atoms): 2,063 to 4,478 s each on 4 vCPUs (AMD EPYC, Intel Xeon).", "r²SCAN relaxation, 128 runs (164 atoms): 134 to 1,118 s each on 16 vCPUs (AMD EPYC, Intel Xeon).", "HSE06 single point, 4 runs (164 atoms): 460 to 933 s each on 16 vCPUs (AMD EPYC, Intel Xeon)."]}